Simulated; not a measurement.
{"formula": "Fe3VSb2(PO4)6", "space_group": "P1", "property": "Mössbauer parameters", "of": {"nucleus": "121Sb"}, "method": {"name": "r²SCAN", "program": "dft", "known_error": "In our tests its isomer shifts missed 16 measured ones by 0.5 mm/s on average, and its quadrupole couplings missed 83 measured ones of various elements, three of them Sb's, by 10% in the median."}, "notes": ["The parameters are for atoms at rest. Velocities are for the γ ray of 37.13 keV. They are calculated without the U, on the structure and in the magnetic order that r²SCAN+U gave. The coupling is eQVzz, for the ground level's tabulated quadrupole moment Q of −543 mb (Stone, IAEA, INDC(NDS)-0833, 2021). A site's number counts its element's sites in the structure's order.", "The hyperfine field rests on the calculated magnetic order, leaves out its orbital and dipolar parts, and isn't given as a value. At Sb in Pd₂MnSb it was 15% too large (Phys. Rev. C 13, OSTI 7362589).", "The isomer shift is against InSb, from the density at the nucleus by a straight line that is fitted to the measured shifts of 16 sites. In our tests that line put InSb itself at +0.47 mm/s, and not at zero. How well it ranks similar crystals hasn't been tested.", "Spin–orbit coupling is left out, which can move the gradients at and beside Sb. In our tests it moved some heavy elements' by next to nothing, and Bi's in Bi₂Se₃ by over half.", "The gradients are those of the magnetic state, whose order, uneven filling of the orbitals or slight distortion can give a site a gradient or an asymmetry that the structure's symmetry forbids.", "The remaining notes are on the crystal's structure and ground state.", "In our tests on oxides, the gap in r²SCAN with a U missed measured ones by 0.5 eV on average, and was about as often too wide as too narrow.", "r²SCAN+U can choose the wrong magnetic order, or give one to a crystal that really has none.", "With a U, an order of the d orbitals can distort a crystal far more than it really does."], "caution": "The crystal's structure or ground state is in some doubt; see the notes after the results.", "values": {"sites": {"Sb1": {"isomer_shift_mm_per_s": -8.11, "quadrupole_coupling_mm_per_s": 11.71, "Vzz_1e21_V_per_m2": -26.7, "asymmetry": 0.02, "Vzz_axis": "at 44° to its shortest bond (to O)", "contact_hyperfine_field_T": null}, "Sb2": {"isomer_shift_mm_per_s": -7.93, "quadrupole_coupling_mm_per_s": 11.99, "Vzz_1e21_V_per_m2": -27.4, "asymmetry": 0.03, "Vzz_axis": "at 44° to its shortest bond (to O)", "contact_hyperfine_field_T": null}}, "mean_isomer_shift_mm_per_s": -8.02}, "structure": {"cell": {"a": 8.583, "b": 8.584, "c": 8.904, "alpha": 118.64, "beta": 90.01, "gamma": 119.92}, "sites": [["Fe", "1a", 0, 0, 0], ["Fe", "1a", 0.1973, 0.3945, 0.5919], ["Fe", "1a", 0.4995, 0.0005, 0.4991], ["V", "1a", 0.6976, 0.3959, 0.0941], ["Sb", "1a", 0.3618, 0.7253, 0.0853], ["Sb", "1a", 0.8626, 0.7263, 0.5877], ["P", "1a", 0.0946, 0.8971, 0.2809], ["P", "1a", 0.3005, 0.8934, 0.7777], ["P", "1a", 0.3825, 0.4769, 0.2777], ["P", "1a", 0.5939, 0.4781, 0.7793], ["P", "1a", 0.8011, 0.1836, 0.2773], ["P", "1a", 0.884, 0.1864, 0.7798], ["O", "1a", 0.0688, 0.8929, 0.1089], ["O", "1a", 0.0711, 0.3363, 0.7692], ["O", "1a", 0.1111, 0.8875, 0.7842], ["O", "1a", 0.1515, 0.1054, 0.4522], ["O", "1a", 0.2139, 0.2849, 0.1076], ["O", "1a", 0.2605, 0.6938, 0.7659], ["O", "1a", 0.2673, 0.873, 0.2842], ["O", "1a", 0.3248, 0.885, 0.6048], ["O", "1a", 0.349, 0.4965, 0.4503], ["O", "1a", 0.4121, 0.6781, 0.2823], ["O", "1a", 0.433, 0.5051, 0.7712], ["O", "1a", 0.4576, 0.0946, 0.9476], ["O", "1a", 0.5602, 0.2815, 0.6063], ["O", "1a", 0.5638, 0.4877, 0.2648], ["O", "1a", 0.6049, 0.0175, 0.2832], ["O", "1a", 0.6434, 0.4917, 0.9499], ["O", "1a", 0.7201, 0.0483, 0.6077], ["O", "1a", 0.7754, 0.6735, 0.7852], ["O", "1a", 0.7794, 0.344, 0.2677], ["O", "1a", 0.8206, 0.0366, 0.105], ["O", "1a", 0.8518, 0.3105, 0.9515], ["O", "1a", 0.8973, 0.0097, 0.785], ["O", "1a", 0.926, 0.7067, 0.2723], ["O", "1a", 0.9541, 0.2983, 0.4477]], "relaxed_in": "r²SCAN+U (U = 2.5 eV on Fe and 1 eV on V)", "starting_structure": "a calculated one from the Materials Project"}, "ground_state": {"method": "r²SCAN+U", "program": "dft", "energy_above_hull_meV_per_atom": 41, "magnetic_order": "ferrimagnetic"}, "notes_on_the_results": {"notes": ["At Sb1 the calculation gives a contact hyperfine field of +4.4 T, counted as positive along the crystal's net spin moment.", "At Sb2 the calculation gives a contact hyperfine field of −2.0 T, counted as positive along the crystal's net spin moment.", "By Löwdin's projections, Sb1's valence shell holds 1.85 s and 1.53 p electrons, of which the p orbital along the axis of Vzz holds 0.65 electrons, and the two across it 0.44 each on average; Sb2's valence shell holds 1.85 s and 1.54 p electrons, of which the p orbital along the axis of Vzz holds 0.66 electrons, and the two across it 0.44 each on average. These counts move charge from anions to cations, so they compare only between sites with like neighbours, and to about 0.03 electron. In our tests such counts followed large changes of a gradient, but not always those of about 10%. In a few test crystals an s electron was worth about −19 mm/s of shift, and a p electron +1.", "The remaining notes are on the crystal's structure and ground state.", "The crystal's structure is within 0.1 Å of space group R3.", "The crystal's relaxation began in space group R3 with 36 atoms in the primitive cell, and didn't keep that symmetry.", "The electrons with a U may settle in several states, and this is the lowest that a search found in this cell."]}, "run_times": {"this_property": ["r²SCAN single point, 3 runs (36 atoms, spin-polarised): from 74 s (3×3×3 k-mesh) to 3.9 min (108 k-points) on 16 vCPUs (AMD EPYC), summing to 8.8 min.", "r²SCAN single point with electric field gradients (36 atoms, 108 k-points, spin-polarised): 4.1 min on 16 vCPUs (AMD EPYC).", "Together these used 3.4 vCPU-hours."]}}